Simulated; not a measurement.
{"formula": "Zr5C4", "space_group": "R-3m", "property": "pair of antisites", "of": {"defect": "C and Zr on each other's sites", "ends_as": "another defect, in which an exchanged atom lies far from the site that it was given", "charge": 0}, "method": {"name": "r²SCAN supercell, relaxed in a fixed cell", "program": "dft", "known_error": "It wasn't checked against measurement; in our tests larger cells changed it by up to 0.52 eV, and may change it by more where the two atoms aren't neighbours or leave their sites."}, "notes": ["Two nearby atoms of unlike elements, from among C and Zr, were exchanged in a ferromagnetic supercell of 81 atoms that repeats every 10.0 Å, and all atoms were relaxed in the fixed cell.", "An element's sites are numbered in the order in which the structure lists them."], "caution": "The crystal's structure or ground state is in some doubt; see the notes after the results.", "structure": {"cell": {"a": 3.348, "c": 40.501}, "sites": [["Zr", "3a", 0, 0, 0], ["Zr", "6c", 0, 0, 0.2028], ["Zr", "6c", 0, 0, 0.3986], ["C", "6c", 0, 0, 0.1021], ["C", "6c", 0, 0, 0.2995]], "relaxed_in": "r²SCAN", "starting_structure": "a calculated one, made by putting other elements into a structure from the Materials Project or the Crystallography Open Database and relaxing it with the learned potential PET-OMat"}, "values": {"energy_to_exchange_two_nearby_atoms_eV": 11.95}, "ground_state": {"method": "r²SCAN", "program": "dft", "energy_above_hull_meV_per_atom": 51, "magnetic_order": "ferromagnetic", "kind_of_order_is_decided_in_this_method": false}, "notes_on_the_results": {"notes": ["The cheapest pair that stays exchanged is C1–Zr2 (4.03 Å), whose exchange takes 11.95 eV.", "The exchanged Zr ends 1.6 Å from the site that it was given, so the energy is that of what the swap turns into, and not of a plain pair of antisites. The distances that shorten by 0.4 Å or more, to under 3.6 Å, are 1 Zr–Zr from 4.08 to 2.63 Å, 2 Zr–Zr from 3.35 to 2.78 Å, 2 Zr–Zr from 3.35 to 2.88 Å, 2 C–C from 2.25 to 1.34 Å, 1 C–Zr from 3.28 to 2.37 Å, 1 Zr–Zr from 4.03 to 3.50 Å and 7 more, which may include new bonds. In all, 2 Zr and 2 C move by 0.8 to 1.6 Å.", "It changes the crystal's net moment by −0.56 μB.", "A learned potential (PET-OMat) gave DFT its first guesses. It also pushed the atoms around this pair to look for other minima, and the lowest that it reached in that way led DFT to the form that counts. Also relaxed: C1–Zr2 (4.03 Å) from its first guess, 0.46 eV higher; C2–Zr2 (3.92 Å), 2.27 eV higher; C1–Zr1 (4.13 Å) from a pushed guess, 3.59 eV higher; C1–Zr1 (4.13 Å) from its first guess, 3.73 eV higher. Part of that comparison is only on the relaxation's coarser k-points. C1–Zr2 (2.25 Å), C2–Zr1 (2.37 Å), C2–Zr3 (2.31 Å), C1–Zr3 (2.44 Å) and C1–Zr2 (4.08 Å) don't count, since on relaxing one of the two atoms goes back to its own site. But the exchange of C1–Zr2 (2.25 Å) then leaves another defect, with an atom of C 1.6 Å from the nearest C site. That takes only about 3.0 eV, on the relaxation's k-points and with no further check, so the crystal may disorder more easily than its swap suggests. Further pairs were relaxed only with that potential, which puts C1–Zr3 (4.14 Å), C2–Zr3 (4.07 Å), C2–Zr3 (4.01 Å) and C2–Zr1 (4.10 Å) higher, though it can misrank them.", "The remaining notes are on the crystal's structure and ground state.", "The magnetic order is undecided, since the lowest states are too close to rank with confidence. DFT often gives a metal weak moments that the real one lacks, so this one's may not be real."]}, "run_times": {"this_property": ["The learned potential PET-OMat, relaxations of a supercell with an antisite pair, 2 runs (81 atoms, 6 defect positions): 69 to 91 s each on 16 vCPUs (AMD EPYC).", "r²SCAN relaxation in a fixed cell, 12 runs (81 atoms, 18 k-points, spin-polarised): from 4.6 min (5 steps) to 32 min (23 steps) on 16 vCPUs, summing to 2.1 h.", "r²SCAN single point, 41 runs (spin-polarised): from 13 s (9 atoms, 1,323 k-points) to 23 min (81 atoms, 147 k-points) on 16 vCPUs, summing to 3.2 h.", "r²SCAN single point (9 atoms, 162 k-points, spin-polarised): 21 s on 4 vCPUs (AMD EPYC).", "Together these used 86 vCPU-hours.", "Its runs, timed or not, include those on the perfect crystal."]}}